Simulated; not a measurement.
{"fragment": "Al(C2H5)Cp", "formula": "AlC7H10", "abbreviations": {"Cp": "cyclopentadienyl, C5H5"}, "face": "RhAl(110)", "about": "Part of a network of reactions for the thermal atomic layer deposition of RhAl on itself. The slab was cut from the crystal at rev-vdW-DF2's lattice (a = 2.990 Å), and is 6.4 Å thick, with its lowest 50% of atoms held and Al and Rh outermost. In rev-vdW-DF2 it had the lowest surface energy of 8 endings of 5 low-index faces that aren't polar, each in its smallest cell, at chemical potentials midway between those of the film's equilibria with its two neighbouring solids. In rev-vdW-DF2's tests of this slab with Cl, CO and an adatom, a finer k-mesh than the energies' moved an energy of adsorption by up to 0.04 eV (2.3%), a wider cell (where the site was the same) by 0.009 eV (0.5%), and more held layers by 0.06 eV (3.7%), where the percentages are of those energies' mean size.", "method": "Plane-wave PAW DFT. rev-vdW-DF2 made the structures and vibrations, from starts that learned potentials proposed, and r²SCAN+rVV10, optB88-vdW and RPBE are single points on those structures. optB88-vdW is close kin to rev-vdW-DF2, so their agreement shows little, and RPBE has no dispersion, so it binds large fragments too weakly. A star marks what is adsorbed. Each fragment is alone in its cell on a clean face, where a film that grows is crowded and rough. Energies are electronic, with no zero-point energy unless they say so. The slab is Al32Rh32, with its lowest 32 atoms held, in a cell of 1.01 nm² by 25 Å, with a dipole correction. Its k-mesh is 2×2 shifted for structures and 3×3 for energies, which are extrapolated from a Gaussian smearing of 0.2 eV. Each energy had a search for lower electronic states. rev-vdW-DF2's also tested for a magnet, and the other methods have spin only where it found one. Free molecules and solids were relaxed in rev-vdW-DF2 too, in cells and meshes of their own, and each method has one cutoff for them and the slab. Atoms count as bonded within 1.22 times the sum of their covalent radii plus 0.1 Å, and hollows of different stacking aren't told apart. Wavenumbers are with the slab held still, so by the reduced mass the stretch of a bond to one of its atoms is too low, by up to about half where that atom is much the lighter.", "search": "The learned potential PET-MAD relaxed 112 starts, which were made by docking it at random sites. It then tried 96 changes to the lowest. Another learned potential relaxed 144 more starts. DFT relaxed 4 of the proposed structures.", "known_errors": ["Against 9 binding energies of H, O and small molecules on Ru, Rh and Ir, derived from measurements, the mean absolute error was 0.33 eV (29% of the mean size) in rev-vdW-DF2, 0.49 (43%) in r²SCAN+rVV10, 0.33 (29%) in optB88-vdW and 0.29 (25%) in RPBE. In rev-vdW-DF2, all of them were too strong. RPBE's error is mostly that of NH₃ and two alkanes, which it binds too weakly or not at all. In rev-vdW-DF2, 7 differences between them of over 0.2 eV (0.61 on average) were 25% off, and 100% had the right sign. So rev-vdW-DF2 missed our pass mark (0.2 eV and 25%, with differences under 50% off and 85% right in sign). Trends between faces are barely tested. No measured case had a halogen, a precursor or a large ligand, or was on Mo or a compound.", "In all 26 whole reactions that were checked against tabulated enthalpies (of metal halides, carbonyls and RuO₄), all four methods put the way from the gaseous precursor to the film too far uphill, by a mean 1.6 to 1.9 eV a molecule (47% to 57% of the mean size). Their spread doesn't show this error, and how it's shared among the steps is unknown.", "A random 75 early fragments were searched again, about three times as hard and from another seed. In rev-vdW-DF2 that found a state over 0.1 eV lower (3% of a mean formation energy) in 6 of them, by at most 0.8 eV. The larger ones among them had had about 50 to 65 starts on PET-MAD, where later ones have 112."], "first_starts_that_became_something_else_on_PET-MAD": {"Al(Cp)* + C2H5*": 2}, "formation_energy_eV": {"reaction": "Al(solid) + 7 CH4(g) → Al(C2H5)(Cp)* + 9 H2(g)", "rev-vdW-DF2": 4.63, "r²SCAN+rVV10": 5.2, "optB88-vdW": 4.66, "RPBE": 7.01, "range": "2.38 eV, 44% of their mean size (0.57 eV without RPBE)", "signs": "agree"}, "in_rev-vdW-DF2": {"bonded": "Al to 2 Al and 2 Rh; C to 1 Rh (×4); C to 1 Al", "bonds_to_the_slab_Å": {"Al1–Rh(s)": [2.51, 2.52], "Al1–Al(s)": [2.59, 3.08], "C9–Rh(s)": [2.26], "C11–Al(s)": [2.26], "C13–Rh(s)": [2.26], "C15–Rh(s)": [2.27], "C17–Rh(s)": [2.27]}, "own_bonds_Å": {"Al1–C2": 1.98, "C2–C5": 1.54, "Al1–C11": 2.29, "C9–C11": 1.51, "C11–C13": 1.51, "C13–C15": 1.43, "C9–C17": 1.43, "C15–C17": 1.48}, "bader_charge_e": 0.23, "bader_charges_e": {"Al1": 1.93, "C2": -0.66, "C5": 0.03, "C9": -0.12, "C11": -0.66, "C13": -0.12, "C15": -0.14, "C17": -0.14}, "work_function_eV": {"clean": 5.05, "with_it": 4.23}, "d_band_centre_of_the_bonded_atoms_when_clean_eV": -1.61, "largest_move_of_a_slab_atom_Å": 0.15, "wavenumbers_cm-1": "42 53 101 121 132 146 189 201 214 227 246 289 325 347 527 565 599 617 750 751 796 798 847 895 902 909 929 944 950 972 974 1031 1038 1152 1163 1208 1221 1290 1319 1358 1363 1394 1442 1454 2884 2909 2915 2945 2967 2977 3071 3075 3084 3091", "poses_and_their_eV_above_it_on_the_structures_mesh": [["Al to 2 Al and 2 Rh; C to 1 Rh (×4); C to 1 Al", 0.0], ["Al to 2 Al and 2 Rh; C to 1 Rh", 0.35]], "structure_Å": "Al1 0.00 0.00 1.84; C2 -0.51 0.58 3.66; H3 -0.69 -0.30 4.30; H4 -1.48 1.10 3.57; C5 0.53 1.52 4.31; H6 0.72 2.41 3.68; H7 0.21 1.87 5.30; H8 1.51 1.02 4.44; C9 3.28 -0.87 2.06; H10 3.61 0.08 2.49; C11 1.84 -1.30 2.20; H12 1.48 -1.04 3.22; C13 1.91 -2.80 2.06; H14 1.13 -3.43 2.49; C15 3.28 -3.22 2.02; H16 3.63 -4.17 2.43; C17 4.13 -2.01 2.03; H18 5.14 -2.03 2.43; Al(s) 1.48 -1.05 -0.01; Al(s) -2.00 1.41 -0.03; Rh(s) 0.60 1.40 -0.17; Rh(s) -1.12 -1.03 -0.16; Rh(s) 4.08 -1.09 -0.04; Rh(s) 2.39 -3.48 -0.04"}, "notes_on_the_results": {"doubts": ["It has a ring that lies on the slab, and holds its Al by only one carbon, so it's well on the way to splitting."]}, "run_times": ["a search for a fragment's poses with the learned potential PET-MAD (82 atoms): 901 s on 16 vCPUs (Intel Xeon).", "relaxations with a learned potential, and not DFT (82 atoms): 29 s on one shared H100.", "rev-vdW-DF2 relaxation of a slab, 5 runs (64 to 82 atoms): 21 to 481 s each on 16 vCPUs (AMD EPYC, Intel Xeon).", "rev-vdW-DF2 single point on a slab, with a search for lower electronic states, 3 runs (64 to 82 atoms): 12 to 497 s each on 16 vCPUs (AMD EPYC, Intel Xeon).", "r²SCAN+rVV10 single point on a slab, with a search for lower electronic states, 2 runs (64 to 82 atoms): 72 to 94 s each on 16 vCPUs (AMD EPYC).", "optB88-vdW single point on a slab, with a search for lower electronic states, 2 runs (64 to 82 atoms): 21 to 32 s each on 16 vCPUs (AMD EPYC).", "RPBE single point on a slab, with a search for lower electronic states, 2 runs (64 to 82 atoms): 18 to 68 s each on 16 vCPUs (AMD EPYC, Intel Xeon).", "rev-vdW-DF2 force constants of an adsorbate by finite differences in the DFT code, 3 runs (82 atoms): 449 to 1,432 s each on 16 vCPUs (AMD EPYC, Intel Xeon)."]}